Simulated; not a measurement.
{"formula": "Rb3AlAs2", "space_group": "Ibam", "property": "relaxed structure and formation energy", "method": {"name": "r²SCAN+rVV10", "program": "dft"}, "notes": ["A learned potential took the relaxation's first steps, and DFT finished it. No distortion of lower symmetry was looked for, except any that an order of spins or orbitals brings, so the crystal may be unstable against one.", "The hull is built from a list of measured and predicted phases of these elements, in the same method. Most of those were relaxed by a learned potential and then loosely by DFT, which in a few left the potential's cell as it was.", "A label such as Rb1 counts that element's sites, in the structure's order.", "The formation energy is relative to bcc Rb, fcc Al and grey As.", "Our list of phases has no other structure of this formula, so none was compared."], "caution": "Some of these results are doubtful; see the notes after them.", "values": {"formation_energy_eV_per_atom": -0.637, "energy_above_hull_meV_per_atom": 10, "cohesive_energy_eV_per_atom": 2.7, "band_gap_eV": 0.68, "gap_is_direct": true, "least_direct_gap_eV": 0.68, "density_g_per_cm3": 3.57, "volume_Å3_per_atom": 33.56, "magnetic_order": "none", "dimensions_of_bonding": 3, "is_polar": false, "nearest_neighbours_Å": {"Al–As": 2.54, "Rb–Rb": 3.36, "Rb–As": 3.38}, "neighbours": {"Rb1": "6 Rb (2 at 3.36 and 4 at 3.90 Å) and 4 As at 3.41 Å", "Rb2": "4 As (1 at 3.38, 1 at 3.57 and 2 at 3.63 Å), 2 Al at 3.58 Å and 4 Rb (2 at 3.90 and 2 at 4.01 Å) [1 more As at 3.98 Å]", "Al": "4 As at 2.54 Å [AlAs₄ tetrahedron, angles 97 to 118°]", "As": "2 Al at 2.54 Å (83° apart) and 6 Rb at 3.38 to 3.63 Å"}, "shortest_distances_of_other_pairs_Å": {"Al–Al": 3.36}, "lowest_mixture_of_other_formulas": [{"formula": "Rb6AlAs3", "space_group": "P2_1/m", "share_of_atoms": 0.556, "formation_energy_eV_per_atom": -0.588, "structure_is_by_analogy": true}, {"formula": "Rb3Al2As3", "space_group": "P2_1/m", "share_of_atoms": 0.444, "formation_energy_eV_per_atom": -0.719, "structure_is_by_analogy": true}], "energy_above_that_mixture_meV_per_atom": 10}, "structure": {"cell": {"a": 8.088, "b": 14.829, "c": 6.715}, "sites": [["Rb", "4a", 0, 0, 0.25], ["Rb", "8j", 0.2128, 0.3211, 0], ["Al", "4b", 0.5, 0, 0.25], ["As", "8j", 0.1712, 0.5887, 0]], "relaxed_in": "r²SCAN+rVV10", "before_relaxation": {"source": "a calculated one, made by putting other elements into a structure from the Materials Project or the Crystallography Open Database and relaxing it with the learned potential PET-OMat", "space_group": "Ibam", "cell": {"a": 8.327, "b": 15.039, "c": 6.853}, "sites": [["Rb", "4a", 0, 0, 0.25], ["Rb", "8j", 0.1971, 0.3196, 0], ["Al", "4b", 0.5, 0, 0.25], ["As", "8j", 0.1722, 0.5864, 0]]}}, "notes_on_the_results": {"notes": ["With a gap as narrow as this crystal's, r²SCAN+rVV10 can put the wrong valley lowest, as it does in Ge.", "Through its 4 As, Al shares edges with 2 Al. That count leaves out Rb.", "The relaxed crystal is itself among the listed phases, one built by analogy with a form of Na₃AlAs₂.", "No moments survive from a start with parallel spins.", "The band gap is direct, at Γ.", "At its size, the gap in r²SCAN+rVV10 is typically 20 to 40% too narrow, by our tests, and can be under half the real one."], "on_the_method": {"known_error": "On compounds with a large volume per atom in our tests, it missed measured formation enthalpies by 0.06 eV per atom and volumes by 1.7% on average. Its competing phases and elements may have used any of our builds. Put on one zero, their energies agreed within 0.13 meV per atom in nine of ten, but about one magnetic run in fifty ended in another state."}}, "run_times": {"relaxation_and_ground_state": ["r²SCAN+rVV10 single point, 2 runs (12 atoms): 17 s (120 k-points) and 26 s (24 k-points, spin-polarised) on 4 vCPUs (Intel Xeon).", "r²SCAN+rVV10 relaxation (12 atoms, 48 k-points, 5 steps): 12 s on 16 vCPUs (Intel Xeon).", "r²SCAN+rVV10 single point with band energies (12 atoms, 72 k-points, bands at 76 k-points): 20 s on 16 vCPUs (Intel Xeon).", "r²SCAN+rVV10 single point with band energies (12 atoms, 72 k-points, bands at 4 k-points): 21 s on 4 vCPUs (Intel Xeon).", "Together these used 13 vCPU-minutes."]}}